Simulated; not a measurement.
{"material": "amorphous GeO₂ on 3C-SiC", "family": "amorphous insulators on silicon, germanium and other cubic channels", "design": {"channel": "3C-SiC", "host": "Ge", "guest": null, "share": 0.2, "nitrogen": 0}, "what": "one periodic stack of amorphous GeO₂ and 3C-SiC(001), with two interfaces", "formula": "C60Ge30O80Si70", "method": "A stack is periodic, with two abrupt interfaces on 3C-SiC(001), and has no native oxide, interlayer, hydrogen or fixed charge. Both of the channel's faces end in Si. The insulator has just enough extra anions to take the electrons of the faces' cut bonds. The insulator was melted and quenched between the faces by the learned potential PET-MAD, with every mass set to 25 u, under restraints that keep the channel whole, its back bonds free of anions, the anions apart and the film unpolarised. Then r²SCAN relaxed it for up to about eight steps at one k-point, with the channel's inner planes held, and lined up the two sides by the potentials at their atoms. The insulator's edges are medians over 6 cells of the glass alone, which PET-MAD quenched and r²SCAN relaxed. They are from PBE0 with 1/ε∞ of exact exchange, in one snapshot of PET-MAD's zero-point and 300 K vibrations. The channel's edges are HSE06's at r²SCAN's lattice, with the valence edge raised as spin–orbit coupling raises r²SCAN's. The code is our DFT code, but for the channel's lattice and spin–orbit shift and the glass's ε∞, which are VASP's.", "check_against_measurements": {"summary": "This method failed its check, against internal photoemission from one group on 12 channels and photoemission from seven groups on silicon. Between channels, a change in the insulator's conduction edge over the channel's valence edge was 0.68 eV off (root mean square), where 0.5 was allowed and predicting no change gives 0.70. A change of insulator was 0.69 eV off for electrons, against 0.64, and 0.87 for holes, against 0.92. Without silica, both were about twice as far off as predicting no change. Against internal photoemission, the conduction edges of insulators other than silica lay 0.5 eV too low on silicon, on average, and 0.5 eV too high on germanium. Barriers for holes were 0.7 eV too high on average, and Al₂O₃'s and HfO₂'s on silicon 0.9 to 2.3 eV too high. Nine of the alloy channels weren't compared, SiGe among them. The channel's gap, which the barrier for electrons subtracts, is unchecked, as are the density, the permittivity and the bonds.", "properties": {}}, "caveats": ["The potential feels no long-range field, and it sets where the ions near the interface end up, and so the interface's dipole. Melting eight pairs again in r²SCAN moved their mean barriers by up to 0.7 eV, and the standard errors leave that out.", "A stack has a gap if r²SCAN gives it over 0.3 eV at its one k-point. The others are averaged in, and the mean is unsound if they are the majority.", "By our own rule, a cell is partly crystallised if its cations' strongest Bragg peak is over half a perfect crystal's. Glassy ones have 0.15 to 0.4 of it, and some lie between.", "The hybrid's gaps of these glasses can miss those of real films by about 2 eV either way. Silica's is 9.9 eV against a measured 8.9 (Afanas'ev and Stesmans, 2000)."], "this_stack": {"electron_barrier_ev": -0.288, "hole_barrier_ev": 4.712, "r2scan_gap_at_one_k_point_ev": 0.938}, "mean_of_all_stacks": {"electron_barrier_ev": 0.73, "hole_barrier_ev": 3.694, "percent_with_a_gap": 80.0}, "partly_crystallised": false, "strongest_bragg_peak_of_the_cations": 0.329, "mean_atom_of_the_channel_faces": {"bonds_to_insulator_anions": 2.05, "bonds_to_insulator_cations": 0.0, "bonds_along_the_face": 0.0, "share_with_under_four_bonds": 0.0}, "largest_force_left_ev_angstrom": 0.083, "quench_ps": 14.4, "structure_from_learned_potential": {"lattice_angstrom": [[8.708, 4.354, 0.0], [-4.354, 8.708, 0.0], [0.0, 0.0, 32.693]], "sites_fractional": [["Si", 0.0081, 0.9998, 0.3981], ["Si", 0.2995, 0.0995, 0.3984], ["Si", 0.1794, 0.3942, 0.3972], ["Si", 0.4647, 0.4823, 0.4029], ["Si", 0.4002, 0.7963, 0.3968], ["Si", 0.6999, 0.9135, 0.409], ["Si", 0.5946, 0.198, 0.3998], ["Si", 0.8908, 0.299, 0.3992], ["Si", 0.8297, 0.6239, 0.4047], ["Si", 0.1164, 0.7043, 0.3964], ["C", 0.2441, 0.2476, 0.3655], ["C", 0.3509, 0.9497, 0.3655], ["C", 0.4474, 0.6393, 0.3675], ["C", 0.5418, 0.349, 0.3678], ["C", 0.6503, 0.0498, 0.3681], ["C", 0.7549, 0.756, 0.3698], ["C", 0.845, 0.4575, 0.3697], ["C", 0.9482, 0.1508, 0.3664], ["C", 0.0578, 0.8519, 0.3646], ["C", 0.1486, 0.5485, 0.3644], ["Si", 0.0965, 0.1987, 0.3325], ["Si", 0.2032, 0.9014, 0.3319], ["Si", 0.2999, 0.597, 0.3323], ["Si", 0.3964, 0.2986, 0.3329], ["Si", 0.5032, 0.9995, 0.3337], ["Si", 0.6044, 0.6982, 0.3359], ["Si", 0.6956, 0.404, 0.335], ["Si", 0.7979, 0.0985, 0.3338], ["Si", 0.9002, 0.8019, 0.3341], ["Si", 0.9957, 0.5014, 0.3331], ["C", 0.15, 0.05, 0.2997], ["C", 0.45, 0.15, 0.2997], ["C", 0.35, 0.45, 0.2997], ["C", 0.65, 0.55, 0.2997], ["C", 0.55, 0.85, 0.2997], ["C", 0.85, 0.95, 0.2997], ["C", 0.75, 0.25, 0.2997], ["C", 0.05, 0.35, 0.2997], ["C", 0.95, 0.65, 0.2997], ["C", 0.25, 0.75, 0.2997], ["Si", 0.0, 0.0, 0.2664], ["Si", 0.3, 0.1, 0.2664], ["Si", 0.2, 0.4, 0.2664], ["Si", 0.5, 0.5, 0.2664], ["Si", 0.4, 0.8, 0.2664], ["Si", 0.7, 0.9, 0.2664], ["Si", 0.6, 0.2, 0.2664], ["Si", 0.9, 0.3, 0.2664], ["Si", 0.8, 0.6, 0.2664], ["Si", 0.1, 0.7, 0.2664], ["C", 0.25, 0.25, 0.2331], ["C", 0.35, 0.95, 0.2331], ["C", 0.45, 0.65, 0.2331], ["C", 0.55, 0.35, 0.2331], ["C", 0.65, 0.05, 0.2331], ["C", 0.75, 0.75, 0.2331], ["C", 0.85, 0.45, 0.2331], ["C", 0.95, 0.15, 0.2331], ["C", 0.05, 0.85, 0.2331], ["C", 0.15, 0.55, 0.2331], ["Si", 0.1, 0.2, 0.1998], ["Si", 0.2, 0.9, 0.1998], ["Si", 0.3, 0.6, 0.1998], ["Si", 0.4, 0.3, 0.1998], ["Si", 0.5, 1.0, 0.1998], ["Si", 0.6, 0.7, 0.1998], ["Si", 0.7, 0.4, 0.1998], ["Si", 0.8, 0.1, 0.1998], ["Si", 0.9, 0.8, 0.1998], ["Si", 1.0, 0.5, 0.1998], ["C", 0.15, 0.05, 0.1665], ["C", 0.45, 0.15, 0.1665], ["C", 0.35, 0.45, 0.1665], ["C", 0.65, 0.55, 0.1665], ["C", 0.55, 0.85, 0.1665], ["C", 0.85, 0.95, 0.1665], ["C", 0.75, 0.25, 0.1665], ["C", 0.05, 0.35, 0.1665], ["C", 0.95, 0.65, 0.1665], ["C", 0.25, 0.75, 0.1665], ["Si", 0.0, 0.0, 0.1332], ["Si", 0.3, 0.1, 0.1332], ["Si", 0.2, 0.4, 0.1332], ["Si", 0.5, 0.5, 0.1332], ["Si", 0.4, 0.8, 0.1332], ["Si", 0.7, 0.9, 0.1332], ["Si", 0.6, 0.2, 0.1332], ["Si", 0.9, 0.3, 0.1332], ["Si", 0.8, 0.6, 0.1332], ["Si", 0.1, 0.7, 0.1332], ["C", 0.25, 0.25, 0.0999], ["C", 0.35, 0.95, 0.0999], ["C", 0.45, 0.65, 0.0999], ["C", 0.55, 0.35, 0.0999], ["C", 0.65, 0.05, 0.0999], ["C", 0.75, 0.75, 0.0999], ["C", 0.85, 0.45, 0.0999], ["C", 0.95, 0.15, 0.0999], ["C", 0.05, 0.85, 0.0999], ["C", 0.15, 0.55, 0.0999], ["Si", 0.1003, 0.203, 0.0672], ["Si", 0.1995, 0.9019, 0.068], ["Si", 0.296, 0.599, 0.0653], ["Si", 0.3984, 0.2996, 0.0661], ["Si", 0.5011, 0.9986, 0.0673], ["Si", 0.5998, 0.7002, 0.0669], ["Si", 0.6996, 0.4016, 0.067], ["Si", 0.798, 0.1034, 0.0675], ["Si", 0.8997, 0.8032, 0.0666], ["Si", 0.0038, 0.5033, 0.0651], ["C", 0.1491, 0.0522, 0.0354], ["C", 0.4517, 0.1471, 0.0344], ["C", 0.3436, 0.4472, 0.0301], ["C", 0.6504, 0.5511, 0.0337], ["C", 0.5502, 0.8495, 0.0339], ["C", 0.8464, 0.9558, 0.0347], ["C", 0.7492, 0.2532, 0.0339], ["C", 0.053, 0.3514, 0.0319], ["C", 0.9547, 0.6566, 0.0311], ["C", 0.2483, 0.7552, 0.0346], ["Si", 0.9928, 0.0198, 0.0036], ["Si", 0.304, 0.0852, 0.0032], ["Si", 0.2019, 0.3698, 0.9943], ["Si", 0.501, 0.4983, 0.0012], ["Si", 0.4006, 0.7956, 0.0018], ["Si", 0.699, 0.9027, 0.0016], ["Si", 0.5999, 0.2, 0.0018], ["Si", 0.897, 0.3083, 0.0015], ["Si", 0.7993, 0.6053, 0.0011], ["Si", 0.0969, 0.7408, 0.9992], ["Ge", 0.8919, 0.4173, 0.7819], ["O", 0.1787, 0.1809, 0.6347], ["O", 0.8253, 0.6932, 0.6754], ["O", 0.1515, 0.2858, 0.5024], ["O", 0.7303, 0.3941, 0.8042], ["Ge", 0.6733, 0.6065, 0.5787], ["Ge", 0.4586, 0.6255, 0.7439], ["O", 0.175, 0.6841, 0.9598], ["O", 0.042, 0.4996, 0.6642], ["O", 0.4522, 0.228, 0.7646], ["O", 0.6521, 0.9174, 0.6899], ["O", 0.335, 0.5603, 0.8994], ["Ge", 0.4642, 0.9245, 0.8511], ["O", 0.904, 0.5302, 0.7405], ["O", 0.6689, 0.5429, 0.5282], ["O", 0.2016, 0.6672, 0.6018], ["Ge", 0.2394, 0.3941, 0.5354], ["O", 0.8852, 0.9732, 0.8029], ["O", 0.4211, 0.7847, 0.6452], ["O", 0.9812, 0.7893, 0.5606], ["O", 0.7091, 0.7747, 0.5929], ["O", 0.2533, 0.5566, 0.5135], ["O", 0.5512, 0.349, 0.9788], ["O", 0.4008, 0.3473, 0.5531], ["O", 0.3142, 0.4892, 0.6421], ["Ge", 0.3135, 0.0616, 0.6277], ["O", 0.8215, 0.7208, 0.8395], ["O", 0.4752, 0.3503, 0.8421], ["O", 0.5663, 0.5425, 0.6241], ["O", 0.9038, 0.1254, 0.4818], ["O", 0.3809, 0.0807, 0.8468], ["Ge", 0.9913, 0.6593, 0.8344], ["Ge", 0.3642, 0.6926, 0.5231], ["Ge", 0.7876, 0.821, 0.7115], ["O", 0.1543, 0.0501, 0.4223], ["Ge", 0.5942, 0.4504, 0.6717], ["O", 0.9498, 0.8939, 0.7221], ["Ge", 0.7548, 0.8508, 0.8076], ["O", 0.2597, 0.2208, 0.9772], ["O", 0.4833, 0.3169, 0.6843], ["Ge", 0.4481, 0.68, 0.8784], ["O", 0.0545, 0.0925, 0.5577], ["Ge", 0.8146, 0.3363, 0.5872], ["O", 0.9526, 0.2544, 0.7686], ["O", 0.3869, 0.0297, 0.6759], ["Ge", 0.17, 0.5734, 0.9186], ["O", 0.759, 0.989, 0.5429], ["O", 0.5447, 0.8313, 0.4178], ["Ge", 0.7336, 0.0739, 0.4956], ["Ge", 0.3684, 0.3257, 0.726], ["Ge", 0.3964, 0.6329, 0.6197], ["O", 0.996, 0.4875, 0.8198], ["Ge", 0.5211, 0.214, 0.5606], ["O", 0.4435, 0.1526, 0.4222], ["Ge", 0.589, 0.4771, 0.8252], ["O", 0.4544, 0.649, 0.9791], ["O", 0.4123, 0.7964, 0.7328], ["O", 0.9455, 0.1615, 0.9786], ["O", 0.5959, 0.1809, 0.5133], ["Ge", 0.8836, 0.5288, 0.6874], ["O", 0.314, 0.4406, 0.4234], ["Ge", 0.1459, 0.4982, 0.6223], ["O", 0.351, 0.9421, 0.9793], ["Ge", 0.3852, 0.2265, 0.815], ["O", 0.7424, 0.2535, 0.4227], ["Ge", 0.0263, 0.1141, 0.611], ["O", 0.7497, 0.7543, 0.9789], ["O", 0.7605, 0.6429, 0.4506], ["O", 0.985, 0.6563, 0.4231], ["O", 0.2633, 0.8366, 0.5336], ["O", 0.1441, 0.4283, 0.9503], ["O", 0.8714, 0.3168, 0.5373], ["O", 0.6444, 0.279, 0.5951], ["O", 0.7641, 0.3989, 0.6753], ["O", 0.5502, 0.4787, 0.4459], ["O", 0.2123, 0.2731, 0.8095], ["O", 0.5281, 0.6034, 0.792], ["O", 0.9236, 0.258, 0.622], ["O", 0.5951, 0.5792, 0.8697], ["O", 0.8727, 0.9417, 0.4211], ["O", 0.4597, 0.6596, 0.5692], ["O", 0.3712, 0.7749, 0.8369], ["O", 0.4973, 0.843, 0.9002], ["Ge", 0.4765, 0.8776, 0.6881], ["O", 0.6198, 0.9482, 0.8256], ["O", 0.578, 0.5899, 0.7051], ["Ge", 0.1249, 0.2063, 0.7668], ["O", 0.8477, 0.456, 0.9786], ["O", 0.722, 0.7743, 0.7599], ["O", 0.2024, 0.261, 0.7209], ["O", 0.2568, 0.7506, 0.4222], ["Ge", 0.9996, 0.207, 0.5191], ["Ge", 0.1493, 0.8198, 0.5744], ["O", 0.6502, 0.0518, 0.979], ["O", 0.1493, 0.0281, 0.7697], ["O", 0.9047, 0.9794, 0.6209], ["Ge", 0.0182, 0.909, 0.7721], ["O", 0.1222, 0.4052, 0.5777], ["O", 0.4928, 0.7248, 0.4889], ["O", 0.0375, 0.3478, 0.4225], ["O", 0.6598, 0.993, 0.4551], ["O", 0.3328, 0.498, 0.7397], ["O", 0.4319, 0.0843, 0.588], ["Ge", 0.6192, 0.599, 0.479], ["O", 0.184, 0.9381, 0.6131], ["Ge", 0.8402, 0.8876, 0.5785], ["O", 0.0772, 0.7597, 0.7974], ["O", 0.0528, 0.6458, 0.885], ["O", 0.8178, 0.5133, 0.5972], ["O", 0.0359, 0.8831, 0.9784]]}, "structure_after_r2scan": {"lattice_angstrom": [[8.708, 4.354, 0.0], [-4.354, 8.708, 0.0], [0.0, 0.0, 32.693]], "sites_fractional": [["Si", 0.0099, 0.0002, 0.3968], ["Si", 0.3008, 0.0988, 0.3975], ["Si", 0.1813, 0.3939, 0.3963], ["Si", 0.4659, 0.4811, 0.4015], ["Si", 0.3995, 0.7956, 0.3959], ["Si", 0.7018, 0.9083, 0.4076], ["Si", 0.5959, 0.198, 0.3987], ["Si", 0.8932, 0.2976, 0.3983], ["Si", 0.8323, 0.6201, 0.4032], ["Si", 0.1172, 0.704, 0.3954], ["C", 0.2456, 0.2473, 0.3651], ["C", 0.3509, 0.9493, 0.3651], ["C", 0.448, 0.6386, 0.3672], ["C", 0.5434, 0.3487, 0.3672], ["C", 0.6512, 0.0486, 0.3681], ["C", 0.7549, 0.7535, 0.3697], ["C", 0.8459, 0.4562, 0.3693], ["C", 0.9498, 0.1508, 0.3657], ["C", 0.0585, 0.8515, 0.3641], ["C", 0.1492, 0.5481, 0.364], ["Si", 0.0977, 0.1989, 0.3322], ["Si", 0.2033, 0.9014, 0.3316], ["Si", 0.3002, 0.5966, 0.3321], ["Si", 0.3971, 0.2986, 0.3326], ["Si", 0.5033, 0.9992, 0.3336], ["Si", 0.604, 0.6976, 0.3355], ["Si", 0.6965, 0.4034, 0.3345], ["Si", 0.7986, 0.0983, 0.3337], ["Si", 0.901, 0.8014, 0.3338], ["Si", 0.9966, 0.5012, 0.3328], ["C", 0.15, 0.05, 0.2997], ["C", 0.45, 0.15, 0.2997], ["C", 0.35, 0.45, 0.2997], ["C", 0.65, 0.55, 0.2997], ["C", 0.55, 0.85, 0.2997], ["C", 0.85, 0.95, 0.2997], ["C", 0.75, 0.25, 0.2997], ["C", 0.05, 0.35, 0.2997], ["C", 0.95, 0.65, 0.2997], ["C", 0.25, 0.75, 0.2997], ["Si", 0.0, 0.0, 0.2664], ["Si", 0.3, 0.1, 0.2664], ["Si", 0.2, 0.4, 0.2664], ["Si", 0.5, 0.5, 0.2664], ["Si", 0.4, 0.8, 0.2664], ["Si", 0.7, 0.9, 0.2664], ["Si", 0.6, 0.2, 0.2664], ["Si", 0.9, 0.3, 0.2664], ["Si", 0.8, 0.6, 0.2664], ["Si", 0.1, 0.7, 0.2664], ["C", 0.25, 0.25, 0.2331], ["C", 0.35, 0.95, 0.2331], ["C", 0.45, 0.65, 0.2331], ["C", 0.55, 0.35, 0.2331], ["C", 0.65, 0.05, 0.2331], ["C", 0.75, 0.75, 0.2331], ["C", 0.85, 0.45, 0.2331], ["C", 0.95, 0.15, 0.2331], ["C", 0.05, 0.85, 0.2331], ["C", 0.15, 0.55, 0.2331], ["Si", 0.1, 0.2, 0.1998], ["Si", 0.2, 0.9, 0.1998], ["Si", 0.3, 0.6, 0.1998], ["Si", 0.4, 0.3, 0.1998], ["Si", 0.5, 1.0, 0.1998], ["Si", 0.6, 0.7, 0.1998], ["Si", 0.7, 0.4, 0.1998], ["Si", 0.8, 0.1, 0.1998], ["Si", 0.9, 0.8, 0.1998], ["Si", 1.0, 0.5, 0.1998], ["C", 0.15, 0.05, 0.1665], ["C", 0.45, 0.15, 0.1665], ["C", 0.35, 0.45, 0.1665], ["C", 0.65, 0.55, 0.1665], ["C", 0.55, 0.85, 0.1665], ["C", 0.85, 0.95, 0.1665], ["C", 0.75, 0.25, 0.1665], ["C", 0.05, 0.35, 0.1665], ["C", 0.95, 0.65, 0.1665], ["C", 0.25, 0.75, 0.1665], ["Si", 0.0, 0.0, 0.1332], ["Si", 0.3, 0.1, 0.1332], ["Si", 0.2, 0.4, 0.1332], ["Si", 0.5, 0.5, 0.1332], ["Si", 0.4, 0.8, 0.1332], ["Si", 0.7, 0.9, 0.1332], ["Si", 0.6, 0.2, 0.1332], ["Si", 0.9, 0.3, 0.1332], ["Si", 0.8, 0.6, 0.1332], ["Si", 0.1, 0.7, 0.1332], ["C", 0.25, 0.25, 0.0999], ["C", 0.35, 0.95, 0.0999], ["C", 0.45, 0.65, 0.0999], ["C", 0.55, 0.35, 0.0999], ["C", 0.65, 0.05, 0.0999], ["C", 0.75, 0.75, 0.0999], ["C", 0.85, 0.45, 0.0999], ["C", 0.95, 0.15, 0.0999], ["C", 0.05, 0.85, 0.0999], ["C", 0.15, 0.55, 0.0999], ["Si", 0.1005, 0.2019, 0.0672], ["Si", 0.1995, 0.9013, 0.0678], ["Si", 0.2963, 0.5988, 0.0653], ["Si", 0.3989, 0.2987, 0.0661], ["Si", 0.5013, 0.9984, 0.0672], ["Si", 0.6, 0.6999, 0.0668], ["Si", 0.6997, 0.4013, 0.0668], ["Si", 0.798, 0.103, 0.0673], ["Si", 0.9001, 0.8032, 0.0664], ["Si", 0.0037, 0.5029, 0.0651], ["C", 0.1494, 0.0513, 0.035], ["C", 0.4519, 0.1464, 0.034], ["C", 0.344, 0.4463, 0.0299], ["C", 0.6502, 0.5507, 0.0333], ["C", 0.5506, 0.849, 0.0334], ["C", 0.8465, 0.9556, 0.0342], ["C", 0.749, 0.2527, 0.0335], ["C", 0.0527, 0.3503, 0.0319], ["C", 0.9553, 0.6562, 0.0305], ["C", 0.2484, 0.754, 0.0337], ["Si", 0.9931, 0.0196, 0.0032], ["Si", 0.3045, 0.0842, 0.003], ["Si", 0.2028, 0.3664, 0.9955], ["Si", 0.5011, 0.4969, 0.001], ["Si", 0.4013, 0.7956, 0.0016], ["Si", 0.6993, 0.9024, 0.0013], ["Si", 0.6, 0.1992, 0.0014], ["Si", 0.8972, 0.3076, 0.0013], ["Si", 0.7996, 0.6048, 0.0008], ["Si", 0.0971, 0.7408, 0.9986], ["Ge", 0.9099, 0.3946, 0.7824], ["O", 0.1953, 0.1577, 0.6345], ["O", 0.8489, 0.67, 0.6739], ["O", 0.1666, 0.2645, 0.5018], ["O", 0.7513, 0.3708, 0.8063], ["Ge", 0.687, 0.5858, 0.577], ["Ge", 0.4853, 0.6032, 0.7443], ["O", 0.1722, 0.6902, 0.9571], ["O", 0.0594, 0.4741, 0.6643], ["O", 0.4741, 0.2046, 0.7641], ["O", 0.6714, 0.8912, 0.6859], ["O", 0.3432, 0.5425, 0.9007], ["Ge", 0.4799, 0.8968, 0.8505], ["O", 0.9139, 0.5046, 0.74], ["O", 0.6789, 0.523, 0.5266], ["O", 0.2149, 0.6438, 0.6023], ["Ge", 0.2551, 0.3717, 0.5348], ["O", 0.8977, 0.9483, 0.8011], ["O", 0.4351, 0.7614, 0.6449], ["O", 0.9936, 0.7703, 0.5607], ["O", 0.7202, 0.7562, 0.5896], ["O", 0.2706, 0.5334, 0.5128], ["O", 0.551, 0.3481, 0.978], ["O", 0.4146, 0.3248, 0.5538], ["O", 0.3313, 0.4644, 0.6411], ["Ge", 0.3301, 0.0381, 0.6277], ["O", 0.8374, 0.6872, 0.8345], ["O", 0.4946, 0.3272, 0.8415], ["O", 0.5827, 0.5225, 0.6236], ["O", 0.9173, 0.1061, 0.4816], ["O", 0.3986, 0.053, 0.8438], ["Ge", 0.0124, 0.6378, 0.8326], ["Ge", 0.3771, 0.6726, 0.5227], ["Ge", 0.8066, 0.799, 0.7092], ["O", 0.1554, 0.0499, 0.4213], ["Ge", 0.6118, 0.4278, 0.6703], ["O", 0.9669, 0.8739, 0.7203], ["Ge", 0.7691, 0.8231, 0.8056], ["O", 0.26, 0.2193, 0.9767], ["O", 0.5023, 0.294, 0.6837], ["Ge", 0.4614, 0.6573, 0.8811], ["O", 0.0728, 0.0735, 0.5576], ["Ge", 0.8306, 0.3168, 0.5864], ["O", 0.9722, 0.234, 0.7672], ["O", 0.4054, 0.0055, 0.6756], ["Ge", 0.1784, 0.5662, 0.9205], ["O", 0.7809, 0.9864, 0.5458], ["O", 0.5436, 0.8314, 0.4166], ["Ge", 0.7475, 0.0546, 0.4956], ["Ge", 0.3902, 0.3038, 0.7261], ["Ge", 0.4119, 0.6095, 0.6193], ["O", 0.0234, 0.4667, 0.8172], ["Ge", 0.5373, 0.1939, 0.5608], ["O", 0.446, 0.1502, 0.4213], ["Ge", 0.6099, 0.456, 0.8272], ["O", 0.453, 0.6474, 0.978], ["O", 0.4356, 0.7724, 0.7323], ["O", 0.9459, 0.1614, 0.978], ["O", 0.6111, 0.1639, 0.5136], ["Ge", 0.9007, 0.5046, 0.687], ["O", 0.316, 0.4401, 0.4225], ["Ge", 0.1624, 0.4739, 0.6221], ["O", 0.3517, 0.9416, 0.9783], ["Ge", 0.4064, 0.2026, 0.8145], ["O", 0.7456, 0.2489, 0.4221], ["Ge", 0.0421, 0.0935, 0.6108], ["O", 0.7492, 0.7535, 0.978], ["O", 0.7665, 0.6342, 0.45], ["O", 0.9859, 0.6563, 0.4219], ["O", 0.2729, 0.8128, 0.5337], ["O", 0.1442, 0.4255, 0.9512], ["O", 0.8891, 0.2993, 0.5368], ["O", 0.6598, 0.2623, 0.5949], ["O", 0.7818, 0.3769, 0.6732], ["O", 0.5521, 0.4697, 0.4449], ["O", 0.234, 0.2509, 0.8081], ["O", 0.5589, 0.5802, 0.7916], ["O", 0.9394, 0.2372, 0.6211], ["O", 0.6093, 0.5575, 0.8714], ["O", 0.8729, 0.9439, 0.419], ["O", 0.4726, 0.6374, 0.5689], ["O", 0.3892, 0.745, 0.8371], ["O", 0.5138, 0.8227, 0.8999], ["Ge", 0.4955, 0.8532, 0.6872], ["O", 0.6319, 0.9172, 0.8229], ["O", 0.5996, 0.567, 0.7041], ["Ge", 0.1444, 0.1854, 0.766], ["O", 0.8484, 0.4555, 0.978], ["O", 0.7353, 0.7543, 0.7566], ["O", 0.2241, 0.2399, 0.7203], ["O", 0.2571, 0.7495, 0.4213], ["Ge", 0.0147, 0.1857, 0.5187], ["Ge", 0.1618, 0.7963, 0.5749], ["O", 0.6498, 0.0511, 0.9781], ["O", 0.1641, 0.0071, 0.7674], ["O", 0.9235, 0.9573, 0.6216], ["Ge", 0.033, 0.8882, 0.7706], ["O", 0.1387, 0.3833, 0.5773], ["O", 0.5055, 0.7133, 0.4893], ["O", 0.0394, 0.3467, 0.4217], ["O", 0.6684, 0.9635, 0.4586], ["O", 0.3582, 0.4765, 0.7398], ["O", 0.4506, 0.0633, 0.5888], ["Ge", 0.6277, 0.5847, 0.4776], ["O", 0.2018, 0.9153, 0.6128], ["Ge", 0.8542, 0.8701, 0.5788], ["O", 0.0945, 0.7385, 0.7947], ["O", 0.0724, 0.634, 0.8823], ["O", 0.8324, 0.4946, 0.5955], ["O", 0.0359, 0.8834, 0.9777]]}, "definitions": "The barrier for holes is the channel's valence edge less the insulator's, and that for electrons is the insulator's conduction edge less the channel's. By our own rule, the glass's valence edge passes over one filled level for every 20 anions, which in oxides usually puts it 0.2 to 0.7 eV under the highest, and with nitrogen can put it further. Its conduction edge passes over up to as many empty levels that are spread over fewer than ten atoms.", "run_times": ["r²SCAN and HSE06 on the channel's crystal in our DFT code (8 atoms): 9 s on 16 vCPUs (AMD EPYC).", "melt, quench and vibrations of the glass with PET-MAD, 6 runs (114 atoms): 2,234 to 2,953 s each on 4 vCPUs (AMD EPYC).", "r²SCAN relaxation of the glass in our DFT code, 6 runs (114 atoms): 148 to 634 s each on 16 vCPUs (AMD EPYC, Intel Xeon).", "levels of the glass in our DFT code, once with HSE06 and twice with dielectric-dependent PBE0, 6 runs (114 atoms): 408 to 4,064 s each on 16 vCPUs (AMD EPYC, Intel Xeon).", "melt and quench of the insulator on the channel with PET-MAD, 10 runs (240 atoms): 772 to 3,277 s each on 16 vCPUs (AMD EPYC, Intel Xeon).", "r²SCAN relaxation of the stack in our DFT code, 10 runs (240 atoms): 94 to 391 s each on 16 vCPUs (AMD EPYC, Intel Xeon)."]}